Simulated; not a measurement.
{"formula": "NiC4O4·6H2O", "space_group": "P2_1/c", "property": "refractive index and optical absorption", "method": {"name": "r²SCAN+U+rVV10 by independent particles, moved to HSE06's gap, without excitons, local fields, phonons or spin–orbit coupling", "program": "dft", "known_error": "We have no test on magnets, and in our tests on 54 other crystals with direct gaps over 1.2 eV, it missed the refractive index measured below the gap by 3% on average."}, "notes": ["In a magnet one shift for all transitions is crude, and those within an ion's own shell, which colour many such crystals, are missing. Local fields would lower the index and the absorption most for light polarised perpendicular to its chains.", "The onsets share the error of HSE06's gap. In our tests on 44 magnetic insulators of 3d metals, HSE06 missed the measured gap, mostly an edge of absorption, by 0.7 eV on average, and was usually too wide.", "Coordinates of k are in the reciprocal axes of the conventional cell.", "The remaining notes are on the crystal's structure and ground state.", "In our tests on oxides of divalent Mn or Ni, the gap in r²SCAN with a U was mostly too narrow, by up to 1.8 eV.", "r²SCAN+U+rVV10 can choose the wrong magnetic order, or give one to a crystal that really has none."], "caution": "The crystal's structure or ground state is in some doubt; see the notes after the results.", "values": {"refractive_index_at_long_wavelengths": 1.63, "electronic_permittivity": 2.66, "refractive_index_at_589_nm": 1.66, "refractive_index_at_589_nm_by_polarisation": {"along b": 1.57, "at 25° from c": 1.59, "at 30° from a": 1.8}, "birefringence_at_long_wavelengths": 0.213, "birefringence_at_589_nm": 0.235, "abbe_number": 37, "onset_of_direct_absorption_at_1_per_μm_eV": 4.99, "onset_above_band_gap_eV": 0.53, "onset_of_direct_absorption_at_10_per_μm_eV": 5.45, "direct_absorption_at_589_nm_per_μm": 0, "efficiency_of_an_ideal_solar_cell_0.5_μm_thick_by_direct_absorption_percent": 0.0}, "structure": {"cell": {"a": 8.884, "b": 10.261, "c": 4.968, "beta": 95.8}, "sites": [["Ni", "2a", 0, 0, 0], ["H", "4e", 0.0047, 0.2437, 0.8185], ["H", "4e", 0.141, 0.5674, 0.0816], ["H", "4e", 0.166, 0.1775, 0.8781], ["H", "4e", 0.2209, 0.6349, 0.3436], ["H", "4e", 0.3741, 0.7256, 0.6753], ["H", "4e", 0.4852, 0.6652, 0.481], ["C", "4e", 0.3127, 0.0565, 0.2494], ["C", "4e", 0.4429, 0.0166, 0.4322], ["O", "4e", 0.0615, 0.1632, 0.7976], ["O", "4e", 0.1204, 0.6118, 0.25], ["O", "4e", 0.1857, 0.0072, 0.2869], ["O", "4e", 0.3354, 0.1356, 0.0656], ["O", "4e", 0.3792, 0.6933, 0.4909]], "relaxed_in": "r²SCAN+U+rVV10 (U = 2.4 eV on Ni)", "starting_structure": "a calculated one from the Materials Cloud three-dimensional crystals database, as copied in the data set Massive Atomic Diversity"}, "ground_state": {"method": "r²SCAN+U+rVV10", "program": "dft", "energy_above_hull_meV_per_atom": 120, "magnetic_order": "ferromagnetic", "kind_of_order_is_decided_in_this_method": false}, "notes_on_the_results": {"notes": ["Every transition is moved up by 1.19 eV, which makes the least direct gap 4.46 eV, as in HSE06. That is also its band gap.", "The transition across r²SCAN+U+rVV10's least direct gap, at the zone-boundary point k = (0.5, 0, 0), is weak: its Kane energy 2|p|²/m is 0.02 eV, as a mean over polarisations. That is summed over the 2 transitions within about 0.03 eV of the lowest. The first transition at that point whose mean Kane energy is 1 eV or more lies 1.12 eV higher.", "Direct absorption that is under 1 per μm, but can still matter in a thick piece, begins at the least direct gap of 4.46 eV.", "Some polarisation reaches 1 per μm at 4.82 eV, and at 5.13 eV all of them do, a spread of 0.31 eV. The first polarisation lies at 22° from a and the last along b, 90° apart. In between, the strongest absorption falls back to 1.0 per μm, at 4.94 eV.", "Up to 11 eV, the mean ε₂, smoothed by 0.1 eV, has peaks of 3.1 at 5.9 eV, 2.2 at 7.9 eV and 1.4 at 9.0 eV.", "The remaining notes are on the crystal's structure and ground state.", "The magnetic order is undecided, since the lowest states are too close to rank with confidence."]}, "run_times": {"this_property": ["HSE06 single point with band energies (54 atoms, 12 k-points, bands at 6 k-points, spin-polarised): 49 s on 16 vCPUs (AMD EPYC).", "r²SCAN+U+rVV10 single point with independent-particle optics (54 atoms, 96 k-points, 48-point k-mesh for the optics, 236 bands, k·p interpolation between the k-points, spin-polarised): 1.9 min on 16 vCPUs (AMD EPYC).", "r²SCAN+U+rVV10 single point with independent-particle optics (54 atoms, 96 k-points, 1 k-point for the optics, 83 empty bands, spin-polarised): 1.8 min on 16 vCPUs (AMD EPYC).", "Together these used 72 vCPU-minutes."]}}